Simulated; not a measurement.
{"formula": "NiPtCl6", "space_group": "P-31c", "property": "electric field gradients and quadrupole couplings", "method": {"name": "r²SCAN+U+rVV10 (U = 2.4 eV on Ni)", "program": "our DFT code", "known_error": "In our tests on 74 crystals, none a known magnet or with a U, 83 quadrupole couplings lay typically 10% from the measured ones, but small ones can be far off, and in four salts with nearly degenerate d orbitals Fe's Mössbauer splittings were mostly 1.6 to 3 times too large."}, "notes": ["The gradients are for atoms at rest. Vzz is the tensor's principal value of largest size. A coupling is the size of eQVzz/h, for the isotope's tabulated quadrupole moment Q (Stone, IAEA, INDC(NDS)-0833, 2021).", "Spin–orbit coupling is left out, which can move the gradients at and beside Pt. In our tests it moved some heavy elements' by next to nothing, and Bi's in Bi₂Se₃ by over half.", "The gradient at Ni is less sure than the known error says. In our repeats of gradients over 0.3 × 10²¹ V/m² that passed our other checks, our DFT code's and VASP's sizes differed by over a quarter at 17 of 48 sites of Ni and 12 of 44 of Ir, against 4% of all others.", "The gradients are those of the magnetic state, whose order, uneven filling of the orbitals or slight distortion can give a site a gradient or an asymmetry that the structure's symmetry forbids. Where it makes a site's atoms differ, the largest is given. An NQR line leaves out the hyperfine field of that order, which would split it.", "The remaining notes are on the crystal's structure and ground state.", "In our tests on five chlorides and bromides, the gap in r²SCAN with a U was up to 1.5 eV too narrow.", "r²SCAN+U+rVV10 can choose the wrong magnetic order, or give one to a crystal that really has none."], "values": {"sites": {"Ni": {"Vzz_1e21_V_per_m2": 0.49, "asymmetry": 0.0, "isotope": "61Ni", "quadrupole_coupling_size_MHz": 1.93, "highest_NQR_line_MHz": 0.967}, "Pt": {"Vzz_1e21_V_per_m2": null}, "Cl": {"Vzz_1e21_V_per_m2": 24.5, "asymmetry": 0.61, "Vzz_axis": "towards a neighbouring Pt", "isotope": "35Cl", "quadrupole_coupling_size_MHz": 48.4, "highest_NQR_line_MHz": 25.6}}}, "structure": {"cell": {"a": 6.008, "c": 11.333}, "sites": [["Ni", "2a", 0, 0, 0.25], ["Pt", "2c", "1/3", "2/3", 0.25], ["Cl", "12i", 0.0217, 0.3425, 0.1323]], "relaxed_in": "r²SCAN+U+rVV10 (U = 2.4 eV on Ni)", "starting_structure": "a guess, made by putting other elements into another crystal's structure, and relaxing or resizing it with learned potentials"}, "ground_state": {"method": "r²SCAN+U+rVV10", "program": "our DFT code", "energy_above_hull_meV_per_atom": 0, "magnetic_order": "antiferromagnetic"}, "notes_on_the_results": {"notes": ["In 10²¹ V/m², Vzz comes out as +0.81 (asymmetry 0.00) at Pt. That isn't given as a value, since it's what is left of large parts that cancel, on which our codes have disagreed.", "By Löwdin's projections, Cl's p orbital along the axis of Vzz holds 1.52 electrons, and the two across it 1.92 each on average. These counts move charge from anions to cations, so they compare only between sites with like neighbours, and to about 0.03 electron. In our tests such counts followed large changes of a gradient, but not always those of about 10%."]}, "run_times": {"this_property": ["Our DFT code, r²SCAN+U+rVV10 single point with electric field gradients (16 atoms, 144 k-points, spin-polarised): 30 s on 16 vCPUs (AMD EPYC).", "Our DFT code, r²SCAN+U+rVV10 single point (16 atoms, 144 k-points, spin-polarised): 88 s on 16 vCPUs (Intel Xeon).", "Together these used 31 vCPU-minutes."]}}